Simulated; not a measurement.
{"step": "H2* → 2 H*", "covered_by": "Cl*, 8 in the cell, or 5.2 a nm²", "face": "TaSi₂(10-12)", "about": "Part of a network of reactions for the thermal atomic layer deposition of TaSi2 on itself. The slab was cut from the crystal at rev-vdW-DF2's lattice (a = 4.800, c = 6.586 Å), and is 7.6 Å thick, with its lowest 52% of atoms held and Si outermost. In rev-vdW-DF2 it had the lowest surface energy of 24 endings of 6 low-index faces that aren't polar, each in its smallest cell, at chemical potentials midway between those of the film's equilibria with its two neighbouring solids. In rev-vdW-DF2's tests of this slab with Cl, CO and an adatom, a finer k-mesh than the energies' moved an energy of adsorption by up to 0.009 eV (0.6%), a wider cell (where the site was the same) by 0.01 eV (0.7%), and more held layers by 0.06 eV (3.8%), where the percentages are of those energies' mean size.", "method": "Plane-wave PAW DFT in our DFT code. rev-vdW-DF2 made the structures and vibrations, from starts that learned potentials proposed, and r²SCAN+rVV10, optB88-vdW and RPBE are single points on those structures. optB88-vdW is close kin to rev-vdW-DF2, so their agreement shows little. RPBE has no dispersion, so it binds large fragments too weakly, to the slab and to each other. A star marks what is adsorbed. Energies are electronic, with no zero-point energy unless they say so. PET-MAD ran with D3 dispersion. The slab is Ta27Si60, with its lowest 45 atoms held, in a cell of 1.53 nm² by 22.5 Å, with a dipole correction. Its k-mesh is 2×2 shifted for structures and 3×3 shifted for energies, which are extrapolated from a Gaussian smearing of 0.2 eV. Each energy had a search for lower electronic states. rev-vdW-DF2's also tested for a magnet, and the other methods have spin only where it found one. In a bond or a structure the slab's atoms are marked (s) and the layer's (l), and z is from the slab's highest atom under the layer alone. Atoms count as bonded within 1.22 times the sum of their covalent radii plus 0.1 Å, and hollows of different stacking aren't told apart. Wavenumbers are with the slab held still, so by the reduced mass the stretch of a bond to one of its atoms is too low, by up to about half where that atom is much the lighter. The layer is held still too, so the stretch of a heavy atom's bond to one of its light atoms can be several times too low. The layer's copies are spectators, and whatever the equation names is added to them. Every structure has that same count, which stay whole on the slab but are arranged anew, and its energy is taken against the layer alone, as its own search arranged it, which needn't be the lowest way. What is added can squeeze the spectators into the rest of a small cell, which can cost more than on a wide face at this coverage. Only a metal atom that is added, bare or in a complex, may bond to spectators, and not if one of its ligands is their like. Any other bond to one counts as another species, and so as another step. Whether such a layer would form, or last at a process's temperature, isn't tested here. Each reactant and product is at its lowest found, in a cell of its own with the whole layer. But H2* was sought by landing the free molecule, so a lower form may lie behind a barrier. A path may pass through such a form, and the values still count from the given one.", "the_layer_alone_in_rev-vdW-DF2": {"copies_by_their_bonds": {"Cl to 1 Si and 1 Ta": 6, "Cl to 1 Si": 2}}, "search": "The learned potential PET-MAD began 18 scans and 40 guesses with the bonds half made, tried tops in 112 further arrangements of the spectators, and refined the lowest. DFT tried 2 of its lowest paths, and a lower one may exist. Moves between sites, of the spectators too, are taken to be faster than the step.", "known_errors": ["Against 15 barriers of small molecules on Ru, Rh, Ir and NiAl, derived from measurements (three are those of functionals that match molecular beams, one of them RPBE), the mean absolute error was 0.41 eV (46% of the mean size) in rev-vdW-DF2, 0.50 (55%) in r²SCAN+rVV10, 0.35 (39%) in optB88-vdW and 0.16 (18%) in RPBE. On average rev-vdW-DF2 put the 7 from the gas 0.56 eV (77%) too low, the 5 splittings on the surface 0.29 eV (31%) too low and the 3 recombinations 0.28 eV (22%) too high. In rev-vdW-DF2, 29 differences between them of over 0.2 eV (0.87 on average) were 58% off, and 86% had the right sign. So rev-vdW-DF2 missed our pass mark (0.2 eV and 25%, with differences under 50% off and 85% right in sign). RPBE met it. Trends between faces are barely tested. No measured case had a halogen, a precursor or a large ligand, or was on Mo or a silicide.", "That check is of clean faces. Among spectators only two values were checked, water's binding among O on Ru and CO's barrier to burning among O on Rh (with 0.44 of a layer, against the measured 0.5), and the mean absolute error was 0.18 eV (20% of the mean size) in rev-vdW-DF2, 0.33 (37%) in r²SCAN+rVV10, 0.18 (21%) in optB88-vdW and 0.27 (30%) in RPBE. These are too few for a pass.", "A lower arrangement may exist. A fragment that is no step's reactant has seldom had such a start.", "Of 161 random states and tops on covered faces, a search twice as long from another seed found one lower by over 0.1 eV for 29 (18%), by 1.12 eV at most, and only a higher one for 25. It found one for 1 of the 2 that had none.", "In 14 random cases with no spin in the narrower cells, VASP's r²SCAN+rVV10 gave the saddles' heights over their two ends within 0.008 eV of this program's on average (1.0% of their mean size), and 0.04 eV at worst."], "outcome": "The top is a saddle that was converged on DFT's forces, with a negative curvature along its mode. DFT relaxations from its two sides gave the structures before and after it. Those could stop at 0.05 eV/Å, so either may be a shelf and no true minimum.", "top_above_the_reactants_eV": {"covered": {"rev-vdW-DF2": 0.25, "r²SCAN+rVV10": 0.16, "optB88-vdW": 0.33, "RPBE": 0.22, "range": "0.17 eV, 71% of their mean size (0.17 eV without RPBE)"}}, "top_above_the_free_molecule_eV": {"covered": {"rev-vdW-DF2": 0.18, "r²SCAN+rVV10": 0.1, "optB88-vdW": 0.24, "RPBE": 0.23, "range": "0.14 eV, 75% of their mean size (0.14 eV without RPBE)", "signs": "agree"}}, "top_above_the_products_eV": {"covered": {"rev-vdW-DF2": 0.66, "r²SCAN+rVV10": 0.68, "optB88-vdW": 0.78, "RPBE": 0.63, "range": "0.15 eV, 22% of their mean size (0.12 eV without RPBE)"}}, "reaction_energy_eV": {"covered": {"rev-vdW-DF2": -0.41, "r²SCAN+rVV10": -0.52, "optB88-vdW": -0.46, "RPBE": -0.41, "range": "0.11 eV, 24% of their mean size (0.11 eV without RPBE)", "signs": "agree"}, "clean": {"rev-vdW-DF2": -0.66, "r²SCAN+rVV10": -0.87, "optB88-vdW": -0.58, "RPBE": -0.44}}, "entrance": {"about": "A rough estimate of what it costs to get through the layer. PET-MAD pressed the molecule through the layer onto the slab and lifted it off in several ways, and DFT relaxed only the highest point of the lowest one or two, with the height of its centre held and springs that keep its bonds from stretching far, which can raise it. A point whose layer then moved by over 0.8 Å is passed over, so the easiest way in may be lower. It lay 2.7 Å from the slab. That is no saddle, it includes any rearranging of the layer, and the factor has no entropy. The layer moved by up to 0.5 Å in that relaxation, so a point further in may lie higher.", "above_the_free_molecule_eV": {"rev-vdW-DF2": 0.16, "r²SCAN+rVV10": 0.19, "optB88-vdW": 0.09, "RPBE": 0.11, "range": "0.10 eV, 73% of their mean size (0.10 eV without RPBE)", "signs": "agree"}, "°C": [200, 300, 400], "log10_Boltzmann_factor": {"rev-vdW-DF2": [-1.7, -1.4, -1.2], "r²SCAN+rVV10": [-2.1, -1.7, -1.5], "optB88-vdW": [-1.0, -0.8, -0.7], "RPBE": [-1.2, -1.0, -0.8], "range": [1.1, 0.9, 0.8], "range_without_RPBE": [1.1, 0.9, 0.8]}}, "rates": {"about": "By transition-state theory, at kT/h over the highest in free energy of the top and the two sides, with no tunnelling, diffusion or count of equivalent paths. Where two fragments meet, a constant is per site, and is to be multiplied by both coverages. The adsorbate's atoms vibrate harmonically on a rigid slab, with imaginary modes and those under 50 cm⁻¹ raised to that, which understates the entropy of what is loosely bound. They leave out the layer's own vibrations and the entropy of its arrangements.", "°C": [200, 300, 400], "forward": {"rev-vdW-DF2_zero_point_change_to_the_top_eV": -0.01, "rev-vdW-DF2_prefactor_over_the_top_at_300_°C_per_s": "2.7e+10", "log10_rate_constant_per_s": {"rev-vdW-DF2": [8.0, 8.3, 8.5], "r²SCAN+rVV10": [9.0, 9.1, 9.2], "optB88-vdW": [7.2, 7.6, 7.9], "RPBE": [8.3, 8.5, 8.7], "range": [1.8, 1.5, 1.3], "range_without_RPBE": [1.8, 1.5, 1.3]}}, "backward": {"rev-vdW-DF2_zero_point_change_to_the_top_eV": -0.08, "rev-vdW-DF2_prefactor_over_the_top_at_300_°C_per_s": "1.2e+13", "log10_rate_constant_per_s": {"rev-vdW-DF2": [6.9, 8.0, 8.8], "r²SCAN+rVV10": [6.7, 7.8, 8.7], "optB88-vdW": [5.6, 6.9, 7.9], "RPBE": [7.1, 8.2, 9.0], "range": [1.5, 1.3, 1.1], "range_without_RPBE": [1.3, 1.1, 0.9]}}, "from_the_gas": {"about": "Of an ideal gas that is trapped at every collision, and then either leaves or takes this step, on 15 sites a nm². It assumes a free way to where the path begins, which may be a ready hole in the layer, so the real chance may be orders of magnitude lower, as by the entrance's factor.", "collisions_per_site_and_s_at_10_Pa": [57000.0, 52000.0, 48000.0], "log10_chance_per_collision_if_the_way_in_is_free": {"rev-vdW-DF2": [-3.5, -3.2, -2.9], "r²SCAN+rVV10": [-2.7, -2.5, -2.4], "optB88-vdW": [-4.2, -3.7, -3.4], "RPBE": [-4.1, -3.6, -3.3], "range": [1.5, 1.2, 1.0], "range_without_RPBE": [1.5, 1.2, 1.0]}}}, "in_rev-vdW-DF2": {"apart": {"H2*": "it lies clear of the slab", "H*": "H to 1 Si"}, "along_the_path": {"before": {"eV_against_the_top_on_the_structures_mesh": -0.08, "parting_H1–H2_Å": 0.89, "bonded": "H to 1 Ta (×2)"}, "top": {"eV_against_the_top_on_the_structures_mesh": 0.0, "parting_H1–H2_Å": 1.17, "bonded": "H to 1 Ta (×2)"}, "after": {"eV_against_the_top_on_the_structures_mesh": -0.48, "parting_H1–H2_Å": 2.42, "bonded": "H to 1 Si and 1 Ta (×2)"}}, "at_the_top": {"bonds_to_the_slab_Å": {"H1–Ta(s)": [1.83], "H2–Ta(s)": [1.88]}, "bader_charge_e": -0.36, "bader_charges_e": {"H1": -0.18, "H2": -0.18}, "work_function_eV": {"the_layer_alone": 4.99, "with_it": 5.09}, "wavenumbers_cm-1": "941i 283 495 652 1526 1761", "to_the_nearest_spectators_Å": ["H1–Cl(l) 2.83", "H1–Cl(l) 3.76", "H2–Cl(l) 3.82"], "structure_Å": "H1 0.00 0.00 0.90; H2 -1.16 -0.15 0.78; Ta(s) -0.36 0.18 -0.88; Cl(l) 1.70 -1.97 2.01; Cl(l) 1.67 3.33 1.42; Cl(l) -4.81 0.90 1.05"}}, "run_times": ["a search for a fragment's layers with the learned potential PET-MAD (108 atoms): 3,490 s on 16 vCPUs (AMD EPYC).", "anneals by molecular dynamics, and relaxations with a learned potential, and not DFT (95 atoms): 142 s on one shared H100.", "relaxations with a learned potential, and not DFT (95 atoms): 2 s on one shared H100.", "rev-vdW-DF2 relaxation of a slab in our DFT code, 4 runs (95 atoms): 127 to 233 s each on 16 vCPUs (AMD EPYC).", "rev-vdW-DF2 single point on a slab in our DFT code, with a search for lower electronic states, 4 runs (95 to 97 atoms): 38 to 993 s each on 16 vCPUs (AMD EPYC, Intel Xeon).", "a search for a fragment's poses with the learned potential PET-MAD (89 atoms): 155 s on 16 vCPUs (AMD EPYC).", "a search for a step's saddles with the learned potential PET-MAD, 2 runs (89 to 97 atoms): 1,291 to 2,443 s each on 16 vCPUs (AMD EPYC).", "a search for a fragment's poses among spectators with the learned potential PET-MAD (97 atoms): 427 s on 16 vCPUs (AMD EPYC).", "rev-vdW-DF2 search for a saddle and its ends in our DFT code, with the learned potential PET-MAD choosing the steps (97 atoms): 1,054 s on 16 vCPUs (Intel Xeon).", "r²SCAN+rVV10 single point on a slab in our DFT code, with a search for lower electronic states, 2 runs (95 to 97 atoms): 179 to 341 s each on 16 vCPUs (AMD EPYC, Intel Xeon).", "optB88-vdW single point on a slab in our DFT code, with a search for lower electronic states, 2 runs (95 to 97 atoms): 48 to 66 s each on 16 vCPUs (AMD EPYC).", "RPBE single point on a slab in our DFT code, with a search for lower electronic states, 2 runs (95 to 97 atoms): 57 to 201 s each on 16 vCPUs (AMD EPYC, Intel Xeon).", "rev-vdW-DF2 force constants of an adsorbate by finite differences in our DFT code (97 atoms): 216 s on 16 vCPUs (AMD EPYC)."]}